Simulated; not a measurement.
{"step": "SiCl2N(C(CH3)(NCH3))(CH3)* → Me-amd* + SiCl2*", "abbreviations": {"Me-amd": "N,N'-dimethylacetamidinate, C4H9N2"}, "face": "NiSi(010)", "about": "Part of a network of reactions for the thermal atomic layer deposition of NiSi on itself. The slab was cut from the crystal at rev-vdW-DF2's lattice (a = 5.156, b = 3.364, c = 5.600 Å), and is 6.7 Å thick, with its lowest 40% of atoms held and Ni and Si outermost. In rev-vdW-DF2 its surface energy is 16% above that of the lowest face that was tried, (111), at chemical potentials midway between those of the film's equilibria with its two neighbouring solids. In rev-vdW-DF2's tests of this slab with Cl, CO and an adatom, a finer k-mesh than the energies' moved an energy of adsorption by up to 0.01 eV (0.9%), a wider cell (where the site was the same) by 0.05 eV (3.9%), and more held layers by 0.03 eV (2.3%), where the percentages are of those energies' mean size. Large adsorbates in the wide cell also shift the top atoms sideways, by up to 0.5 Å, which those tests don't cover. ", "method": "Plane-wave PAW DFT in our DFT code. rev-vdW-DF2 made the structures and vibrations, from starts that learned potentials proposed, and r²SCAN+rVV10, optB88-vdW and RPBE are single points on those structures. optB88-vdW is close kin to rev-vdW-DF2, so their agreement shows little, and RPBE has no dispersion, so it binds large fragments too weakly. A star marks what is adsorbed. Each fragment is alone in its cell on a clean face, where a film that grows is crowded and rough. Energies are electronic, with no zero-point energy unless they say so. The slab is Ni40Si40, with its lowest 32 atoms held, in a cell of 1.16 nm² by 25 Å, with a dipole correction. Its k-mesh is 2×2 shifted for structures and 3×3 shifted for energies, which are extrapolated from a Gaussian smearing of 0.2 eV. Each energy had a search for lower electronic states. rev-vdW-DF2's also tested for a magnet, and the other methods have spin only where it found one. Wavenumbers are with the slab held still, so by the reduced mass the stretch of a bond to one of its atoms is too low, by up to about half where that atom is much the lighter. Reactants and products are each at their lowest found, and apart, from runs that aren't among those timed here. Atoms count as bonded within 1.22 times the sum of their covalent radii plus 0.1 Å, and hollows of different stacking aren't told apart.", "search": "The learned potential PET-MAD began 18 scans and 40 guesses with the bonds half made, and refined the lowest, which it also tried at 24 other places. Another learned potential climbed from 32 copies of the lowest tops. DFT tried 2 of the lowest paths, and a lower one may exist. Moves between sites and conformers are taken to be faster than the step. One calculator jumped between all these structures, which is the likely cause of any warning on its trajectory's energy.", "known_errors": ["Against 15 barriers of small molecules on Ru, Rh, Ir and NiAl, derived from measurements (three are those of functionals that match molecular beams, one of them RPBE), the mean absolute error was 0.41 eV (46% of the mean size) in rev-vdW-DF2, 0.50 (55%) in r²SCAN+rVV10, 0.35 (39%) in optB88-vdW and 0.16 (18%) in RPBE. On average rev-vdW-DF2 put the 7 from the gas 0.56 eV (77%) too low, the 5 splittings on the surface 0.29 eV (31%) too low and the 3 recombinations 0.28 eV (22%) too high. In rev-vdW-DF2, 29 differences between them of over 0.2 eV (0.87 on average) were 58% off, and 86% had the right sign. So rev-vdW-DF2 missed our pass mark (0.2 eV and 25%, with differences under 50% off and 85% right in sign). RPBE met it. Trends between faces are barely tested. No measured case had a halogen, a precursor or a large ligand, or was on Mo or a silicide.", "A random 162 steps were searched again on PET-MAD alone, about three times as hard and from another seed. In rev-vdW-DF2 its top was over 0.1 eV lower (about 14% of a typical barrier) in 24, and that much higher in 11. Only 10 of the lower ones were converged saddles that lead to the products, and those were at most 0.5 eV lower.", "As a test of the program alone, VASP made r²SCAN+rVV10 single points on the same structures for 1099 steps of smaller fragments without spin. Its barriers differed from our DFT code's by a mean 0.004 eV (0.6% of their mean size), and by at most 0.03."], "outcome": "The top is a saddle that was converged on DFT's forces, with a negative curvature along its mode. DFT relaxations from its two sides gave the structures before and after it. Those could stop at 0.05 eV/Å, so either may be a shelf and no true minimum.", "top_above_the_reactants_eV": {"rev-vdW-DF2": 0.39, "r²SCAN+rVV10": 0.5, "optB88-vdW": 0.39, "RPBE": 0.33, "range": "0.17 eV, 42% of their mean size (0.11 eV without RPBE)"}, "reaction_energy_eV": {"rev-vdW-DF2": -0.59, "r²SCAN+rVV10": -0.77, "optB88-vdW": -0.56, "RPBE": -0.98, "range": "0.42 eV, 58% of their mean size (0.21 eV without RPBE)", "signs": "agree"}, "rates": {"about": "By transition-state theory, at kT/h over the highest in free energy of the top and the two sides, with no tunnelling, diffusion or count of equivalent paths. Where two fragments meet, a constant is per site, and is to be multiplied by both coverages. The adsorbate's atoms vibrate harmonically on a rigid slab, with imaginary modes and those under 50 cm⁻¹ raised to that, which understates the entropy of what is loosely bound.", "°C": [200, 300, 400], "forward": {"rev-vdW-DF2_zero_point_change_to_the_top_eV": 0.0, "rev-vdW-DF2_prefactor_over_the_top_at_300_°C_per_s": "2.3e+13", "log10_rate_constant_per_s": {"rev-vdW-DF2": [9.2, 9.9, 10.5], "r²SCAN+rVV10": [8.0, 9.0, 9.6], "optB88-vdW": [9.1, 9.9, 10.5], "RPBE": [9.8, 10.5, 10.9], "range": [1.8, 1.5, 1.3], "range_without_RPBE": [1.2, 0.9, 0.9]}}, "backward": {"rev-vdW-DF2_zero_point_change_to_the_top_eV": -0.02, "rev-vdW-DF2_prefactor_over_the_top_at_300_°C_per_s": "2.2e+12", "log10_rate_constant_per_s": {"rev-vdW-DF2": [2.1, 3.9, 5.2], "r²SCAN+rVV10": [-1.0, 1.3, 3.0], "optB88-vdW": [2.4, 4.1, 5.4], "RPBE": [-1.4, 1.0, 2.7], "range": [3.8, 3.1, 2.7], "range_without_RPBE": [3.4, 2.8, 2.4]}}}, "in_rev-vdW-DF2": {"apart": {"SiCl2N(C(CH3)(NCH3))(CH3)*": "N to 1 Si; C to 1 Si; N to 1 Ni; Si to 2 Ni", "Me-amd*": "N to 1 Si (×2)", "SiCl2*": "Cl to 1 Ni; Si to 2 Si"}, "along_the_path": {"before": {"eV_against_the_top_on_the_structures_mesh": -0.04, "parting_N11–Si16_Å": 2.08, "bonded": "N to 1 Si (×2); Si to 1 Ni"}, "top": {"eV_against_the_top_on_the_structures_mesh": 0.0, "parting_N11–Si16_Å": 2.49, "bonded": "N to 1 Si (×2); Si to 1 Ni"}, "after": {"eV_against_the_top_on_the_structures_mesh": -0.54, "parting_N11–Si16_Å": 4.24, "bonded": "N to 1 Si (×2); Si to 1 Ni and 1 Si"}}, "at_the_top": {"bonds_to_the_slab_Å": {"N5–Si(s)": [1.87], "N11–Si(s)": [1.96], "Si16–Ni(s)": [2.16]}, "own_bonds_Å": {"C1–N5": 1.47, "N5–C6": 1.33, "C6–C7": 1.5, "C6–N11": 1.39, "N11–C12": 1.49, "Si16–Cl17": 2.13, "Si16–Cl18": 2.12}, "bader_charge_e": -0.75, "bader_charges_e": {"C1": 0.29, "N5": -1.39, "C6": 0.95, "C7": 0.02, "N11": -1.31, "C12": 0.28, "Si16": 1.55, "Cl17": -0.73, "Cl18": -0.73}, "work_function_eV": {"clean": 5.01, "with_it": 4.04}, "d_band_centre_of_the_bonded_atoms_when_clean_eV": -1.77, "largest_move_of_a_slab_atom_Å": 0.22, "wavenumbers_cm-1": "85i 45 55 69 102 108 116 120 137 157 184 227 238 250 262 287 310 353 372 429 433 487 510 544 609 809 941 993 1010 1075 1090 1104 1113 1141 1295 1345 1370 1396 1400 1419 1431 1437 1440 1459 1501 2921 2936 2938 2988 3008 3013 3027 3033 3069", "structure_Å": "C1 0.00 0.00 2.42; H2 0.92 -0.59 2.51; H3 -0.73 -0.58 1.83; H4 -0.44 0.19 3.41; N5 0.24 1.28 1.72; C6 0.90 2.23 2.36; C7 1.59 1.91 3.65; H8 2.49 2.53 3.78; H9 0.92 2.11 4.51; H10 1.89 0.86 3.69; N11 0.89 3.53 1.89; C12 1.53 4.54 2.76; H13 1.32 5.53 2.34; H14 2.63 4.41 2.79; H15 1.12 4.50 3.78; Si16 -1.58 3.83 2.01; Cl17 -1.98 2.60 3.71; Cl18 -1.56 5.66 3.07; Si(s) -0.62 1.44 0.07; Si(s) 1.50 3.84 0.06; Ni(s) -2.16 3.10 0.06"}}, "run_times": ["a search for a fragment's poses with the learned potential PET-MAD (98 atoms): 585 s on 16 vCPUs (AMD EPYC).", "a search for a step's saddles with the learned potential PET-MAD (98 atoms): 607 s on 16 vCPUs (Intel Xeon).", "rev-vdW-DF2 search for a saddle and its ends in our DFT code, with the learned potential PET-MAD choosing the steps (98 atoms): 612 s on 16 vCPUs (AMD EPYC).", "rev-vdW-DF2 relaxation of a slab in our DFT code (80 atoms): 40 s on 16 vCPUs (Intel Xeon).", "rev-vdW-DF2 single point on a slab in our DFT code, with a search for lower electronic states, 3 runs (80 to 98 atoms): 38 to 545 s each on 16 vCPUs (AMD EPYC, Intel Xeon).", "r²SCAN+rVV10 single point on a slab in our DFT code, with a search for lower electronic states, 2 runs (80 to 98 atoms): 172 to 477 s each on 16 vCPUs (AMD EPYC, Intel Xeon).", "optB88-vdW single point on a slab in our DFT code, with a search for lower electronic states, 2 runs (80 to 98 atoms): 35 to 69 s each on 16 vCPUs (AMD EPYC).", "RPBE single point on a slab in our DFT code, with a search for lower electronic states, 2 runs (80 to 98 atoms): 28 to 46 s each on 16 vCPUs (AMD EPYC).", "searches for saddles and their ends with a learned potential, and not DFT (98 atoms): 33 s on one shared H100.", "rev-vdW-DF2 force constants of an adsorbate by finite differences in our DFT code, 3 runs (98 atoms): 700 to 1,140 s each on 16 vCPUs (AMD EPYC, Intel Xeon)."]}